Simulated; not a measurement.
{"formula": "RbC2N3", "space_group": "P2_1/c", "property": "Bader charges", "method": {"name": "r²SCAN, with Bader's analysis of the density", "program": "our DFT code", "known_error": "In our tests on over 100 crystals, our DFT code's and VASP's mean charges of an element differed by 0.01 e in the median, and by about 0.3 e at most, in perchlorates, where our DFT code's match a calculation with all the electrons."}, "notes": ["Sites are numbered by element in the order of the structure's list, and are given only where an element's atoms differ by 0.05 e or more.", "A Bader charge is not an oxidation state: in a salt it's usually smaller, and in an alloy it also counts how the atoms share the space.", "Our own script averages the atoms' charges, and gives any maximum of the density on a bond between two like atoms of a non-metal or metalloid to those atoms.", "The remaining notes are on the crystal's structure and ground state.", "The gap in r²SCAN is typically 20 to 30% too narrow, by our tests."], "structure": {"cell": {"a": 3.906, "b": 12.36, "c": 25.413, "beta": 97.89}, "sites": [["Rb", "4e", 0.0494, 0.1496, 0.0146], ["Rb", "4e", 0.1408, 0.589, 0.0986], ["Rb", "4e", 0.4123, 0.0065, 0.2435], ["C", "4e", 0.048, 0.715, 0.7925], ["C", "4e", 0.1905, 0.2506, 0.7923], ["C", "4e", 0.2206, 0.6479, 0.3498], ["C", "4e", 0.2663, 0.6768, 0.8778], ["C", "4e", 0.3839, 0.4993, 0.4017], ["C", "4e", 0.4577, 0.631, 0.9642], ["N", "4e", 0.091, 0.1787, 0.7563], ["N", "4e", 0.089, 0.678, 0.3004], ["N", "4e", 0.1356, 0.6384, 0.8297], ["N", "4e", 0.2544, 0.5394, 0.3565], ["N", "4e", 0.2931, 0.1895, 0.3268], ["N", "4e", 0.3145, 0.7174, 0.3903], ["N", "4e", 0.3512, 0.6004, 0.9162], ["N", "4e", 0.4453, 0.1505, 0.4908], ["N", "4e", 0.4981, 0.0457, 0.941]], "relaxed_in": "r²SCAN", "starting_structure": "a calculated one from the Materials Project"}, "values": {"mean_charges_e": {"Rb": 0.88, "C": 1.66, "N": -1.4}, "charges_of_unlike_sites_e": {"C1": 1.62, "C2": 1.71, "C3": 1.63, "C4": 1.61, "C5": 1.71, "C6": 1.69, "N1": -1.43, "N2": -1.32, "N3": -1.3, "N4": -1.44, "N5": -1.46, "N6": -1.3, "N7": -1.44, "N8": -1.46, "N9": -1.46}, "mean_basin_volumes_Å3": {"Rb": 27.3, "C": 6.4, "N": 18.8}}, "ground_state": {"method": "r²SCAN", "program": "our DFT code", "energy_above_hull_meV_per_atom": 0, "magnetic_order": "none"}, "notes_on_the_results": {"notes": ["The basins leave out 5% of the cell, where the density is under 0.001 electrons per bohr³."]}, "run_times": {"this_property": ["Our DFT code, r²SCAN single point with Bader charges (72 atoms, 42 k-points): 52 s on 16 vCPUs (AMD EPYC)."]}}